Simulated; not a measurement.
{"formula": "Sr2AgBiS4", "space_group": "P2/m", "property": "relaxed structure and formation energy", "method": {"name": "r²SCAN+rVV10", "program": "dft"}, "notes": ["A learned potential took the relaxation's first steps, and DFT finished it. No distortion of lower symmetry was looked for, except any that an order of spins or orbitals brings, so the crystal may be unstable against one.", "The values with spin–orbit coupling rest on a further run, with no atom moved. All the others leave it out. In our tests on four compounds of Pb, formation energies lay 0.12 eV per atom below measured enthalpies on average without the coupling, and 0.03 below with it.", "The hull is built from a list of measured and predicted phases of these elements, in the same method. Most of those were relaxed by a learned potential and then loosely by DFT, which in a few left the potential's cell as it was.", "In our tests the cohesive energies of 22 transition metals missed by 0.4 eV per atom on average, and a compound carries its elements' errors in proportion.", "Without spin–orbit coupling, which lowers free atoms of Tl, Pb, Bi and Po, the cohesive energy is too high.", "A label such as Sr1 counts that element's sites, in the structure's order.", "Our list of phases has no other structure of this formula, so none was compared.", "r²SCAN+rVV10 puts Cu's and Ag's filled d levels too high, so such a compound's gap is typically 0.6 to 1.1 eV too narrow, and can close.", "With spin–orbit coupling a gap in r²SCAN+rVV10 is usually too narrow, so it needn't be nearer the real one than the gap without."], "structure": {"cell": {"a": 7.003, "b": 4.157, "c": 7.197, "beta": 109.83}, "sites": [["Ag", "1a", 0, 0, 0], ["Sr", "1e", 0.5, 0.5, 0], ["Sr", "1g", 0.5, 0, 0.5], ["Bi", "1f", 0, 0.5, 0.5], ["S", "2m", 0.2368, 0, 0.7427], ["S", "2n", 0.2344, 0.5, 0.249]], "relaxed_in": "r²SCAN+rVV10", "before_relaxation": {"source": "a calculated one from the Alexandria database", "space_group": "P2/m", "cell": {"a": 7.058, "b": 4.194, "c": 7.288, "beta": 110.05}, "sites": [["Ag", "1a", 0, 0, 0], ["Sr", "1e", 0.5, 0.5, 0], ["Sr", "1g", 0.5, 0, 0.5], ["Bi", "1f", 0, 0.5, 0.5], ["S", "2m", 0.2381, 0, 0.7409], ["S", "2n", 0.2333, 0.5, 0.2491]]}}, "values": {"formation_energy_eV_per_atom": -1.338, "energy_above_hull_meV_per_atom": 76, "cohesive_energy_eV_per_atom": 4.08, "band_gap_eV": 1.25, "gap_is_direct": true, "least_direct_gap_eV": 1.25, "density_g_per_cm3": 5.23, "volume_Å3_per_atom": 24.64, "magnetic_order": "none", "formation_energy_with_spin_orbit_eV_per_atom": -1.292, "band_gap_with_spin_orbit_eV": 0.78, "least_direct_gap_with_spin_orbit_eV": 0.78, "dimensions_of_bonding": 3, "is_polar": false, "nearest_neighbours_Å": {"Bi–S": 2.82, "Ag–S": 2.87, "Sr–S": 2.94}, "neighbours": {"Ag": "6 S at 2.87 Å [AgS₆ octahedron, angles 86 to 94°]", "Sr1": "6 S (4 at 2.97 and 2 at 2.99 Å) [SrS₆ octahedron]", "Sr2": "6 S (2 at 2.94 and 4 at 2.96 Å) [SrS₆ octahedron]", "Bi": "6 S (2 at 2.82 and 4 at 2.86 Å) [BiS₆ octahedron, angles 87 to 93°]", "S1": "2 Bi at 2.86 Å, 1 Ag at 2.87 Å and 3 Sr (1 at 2.94 and 2 at 2.97 Å)", "S2": "1 Bi at 2.82 Å, 2 Ag at 2.87 Å and 3 Sr (2 at 2.96 and 1 at 2.99 Å)"}, "lowest_mixture_of_other_formulas": [{"formula": "Sr4Bi6S13", "space_group": "P2_1/m", "share_of_atoms": 0.479, "formation_energy_eV_per_atom": -1.178, "structure_is_by_analogy": true}, {"formula": "SrS", "space_group": "Fm-3m", "share_of_atoms": 0.333, "formation_energy_eV_per_atom": -2.489, "structure_is_from": "the Materials Project"}, {"formula": "Ag2S", "space_group": "P2_1/c", "share_of_atoms": 0.188, "formation_energy_eV_per_atom": -0.107, "structure_is_from": "the Materials Project"}], "energy_above_that_mixture_meV_per_atom": 76}, "notes_on_the_results": {"notes": ["Through its 6 S, Ag shares edges with 2 Ag, 6 Sr and 4 Bi, and corners with 6 Sr. Through its 6 S, Sr1 shares edges with 4 Ag, 6 Sr and 2 Bi, and corners with 6 Bi. Through its 6 S, Sr2 shares edges with 2 Ag, 6 Sr and 4 Bi, and corners with 6 Ag. Through its 6 S, Bi shares edges with 4 Ag, 6 Sr and 2 Bi, and corners with 6 Sr.", "The formation energy is relative to fcc Ag, fcc Sr (ferromagnetic in r²SCAN+rVV10, unlike the real metal; the moments lower that metal by about 8 meV per Sr atom), rhombohedral Bi and orthorhombic S₈.", "No moments survive from a start with parallel spins.", "The band gap is direct, at the zone-boundary point k = (0.5, 0, 0). Here k is in the reciprocal axes of the conventional cell."], "on_the_method": {"known_error": "On compounds with a large volume per atom in our tests, it missed measured formation enthalpies by 0.06 eV per atom and volumes by 1.7% on average. Its competing phases and elements may have used any of our builds. Put on one zero, their energies agreed within 0.13 meV per atom in nine of ten, but about one magnetic run in fifty ended in another state."}}, "run_times": {"relaxation_and_ground_state": ["The learned potential PET-MAD, first guess at the structure, which DFT may not use (8 atoms): 10 s on 4 vCPUs (AMD EPYC).", "r²SCAN+rVV10 single point, 3 runs (8 atoms): from 5 s (32 k-points) to 14 s (210 k-points) on 4 vCPUs (AMD EPYC), summing to 29 s.", "r²SCAN+rVV10 relaxation (8 atoms, 48 k-points, 4 steps): 12 s on 4 vCPUs (AMD EPYC).", "r²SCAN+rVV10 single point with band energies (8 atoms, 54 k-points, bands at 114 k-points): 7 s on 16 vCPUs (AMD EPYC).", "r²SCAN+rVV10 single point with band energies, 2 runs (8 atoms, 54 k-points): 9 s (bands at 34 k-points) and 10 s (bands at 22 k-points) on 4 vCPUs (AMD EPYC).", "r²SCAN+rVV10+SOC single point with band energies, 2 runs (8 atoms, 32 k-points): 7 s (bands at 12 k-points) and 10 s (with a search for the band edges over many further k-points) on 16 vCPUs (AMD EPYC).", "Together these used 11 vCPU-minutes."]}}